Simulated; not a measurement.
{"formula": "Ba4Si23", "space_group": "Pm-3n", "property": "dilute substitutional solute", "of": {"solute": "P"}, "method": {"name": "r²SCAN supercell, relaxed in a fixed cell and corrected for its strain", "program": "dft", "known_error": "In pure non-magnetic metals, plain r²SCAN missed 22 measured heats of solution by 0.13 eV on average and up to 0.5, 32 changes of volume by 0.6 Å³ and up to 3.8, with transition metals' the worst, and 18 bindings with a vacancy by 0.07 eV and up to 0.2, and all three heats at saturation were 0.3 to 0.7 eV too high; no compound was checked."}, "notes": ["One atom of P took the place of one of Si or Ba in a supercell of 54 atoms that repeats every 10.4 Å, and the atoms were relaxed in the fixed cell. Each of five unlike sites was calculated.", "An element's sites are numbered in the order in which the structure lists them.", "The remaining notes are on the crystal's structure and ground state.", "The measured crystal that matches it was made under high pressure, and may be only metastable at normal pressure."], "values": {"replaces": "Si", "site": ["Si", "24k", 0, 0.1211, 0.3065], "heat_of_solution_from_its_element_eV": -0.29, "chemical_potential_of_the_replaced_atom_for_that_heat_from_its_element_eV": 0.0, "heat_of_solution_at_saturation_eV": 1.11, "change_of_volume_Å3_per_solute_atom": 6.6}, "structure": {"cell": {"a": 10.354}, "sites": [["Ba", "2a", 0, 0, 0], ["Ba", "6c", 0.25, 0, 0.5], ["Si", "6d", 0.25, 0.5, 0], ["Si", "16i", 0.1854, 0.1854, 0.1854], ["Si", "24k", 0, 0.1211, 0.3065]], "relaxed_in": "r²SCAN", "starting_structure": "a measured one from the Crystallography Open Database"}, "ground_state": {"method": "r²SCAN", "program": "dft", "energy_above_hull_meV_per_atom": 71, "magnetic_order": "none"}, "notes_on_the_results": {"notes": ["Its heat of solution on Si3 is −0.29 eV, counted from black P (space group Cmce; measured enthalpies usually start from red P or else from white P, which lies higher), so dissolving it gives off heat. By these energies the host lies above a mixture of other phases, and so can't grow in equilibrium. The conditions that those would set stand in for its growth, with a chemical potential, counted from the element at 0 K, of 0.00 eV for Si. The heat would be −0.21 eV on Ba1, 0.15 eV on Si1, 0.26 eV on Si2 and 0.46 eV on Ba2. At saturation the heat on Si3 is 1.11 eV, with chemical potentials, counted from the elements at 0 K, of −1.40 eV for P and 0.00 eV for Si, in equilibrium with elemental Si, solid BaSi₂ from the Materials Project and solid Ba₂SiP₂ (structure by analogy). That heat depends on how stable solid Ba₂SiP₂ really is, for which only a predicted structure was used. The higher the heat at saturation, the less dissolves. The host lies 71 meV per atom above its competing phases of other formulas, and is taken as level with them for the chemical potentials, which is a convention: setting them by the host and some of those phases could move a heat by many times that much.", "With the P on Si3, relaxing moves the nearest atoms: 4 Si by 0.03 to 0.41 Å outwards. The P ends 0.47 Å off the site, and as nearest neighbours has 4 Si at 2.32 to 3.38 Å. By the cell's stress and the host's bulk modulus, each atom of P would swell the crystal by 6.6 Å³, or 32% of a mean atom's volume. This state has no moments, and no run started with one on the solute.", "On Ba1 the P would change the volume by −9.4 Å³, ends 0.63 Å off the site, and has 8 Si at 2.73 to 3.22 Å. On Si1 it would change the volume by +5.9 Å³, ends 0.58 Å off the site, and has 3 Si at 2.28 to 2.45 Å. On Si2 it would change the volume by −3.0 Å³, and has 4 Si at 2.30 to 2.38 Å. On Ba2 it would change the volume by +1.0 Å³, and has 24 Si at 2.28 to 4.28 Å.", "No site between the atoms was calculated. Each cell was relaxed again after the P had been pushed 0.3 Å off its place, so that no symmetry could hold it. That lowered the cell's energy by 0.07 eV for the lone P on Ba1, 0.16 eV for the lone P on Si1 and 0.93 eV for the lone P on Ba2, and the results above are for those forms. A lower form may still have been missed. Zero-point motion and the entropy of vibrations are left out."]}, "run_times": {"this_property": ["Choice of a supercell: 2 s on 16 vCPUs (AMD EPYC).", "r²SCAN single point, 11 runs (54 atoms, 128 k-points): 19 s to 2.8 min each on 16 vCPUs, summing to 11 min.", "r²SCAN relaxation in a fixed cell, 18 runs (54 atoms, 3×3×3 k-mesh): from 13 s (4 steps) to 2.8 min (12 steps) on 16 vCPUs, summing to 14 min.", "Together these used 6.5 vCPU-hours.", "Its runs, timed or not, include those on the perfect crystal, but not any shared ones behind its elements' energies and its competing phases."]}}